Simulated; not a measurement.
{"step": "SiCl3F* → SiCl3* + F*", "face": "NiSi₂(111)", "about": "Part of a network of reactions for the thermal atomic layer deposition of NiSi2 on itself. The slab was cut from the crystal at rev-vdW-DF2's lattice (a = 5.437 Å), and is 10.9 Å thick, with its lowest 50% of atoms held and Si outermost. In rev-vdW-DF2 it had the lowest surface energy of 18 endings of 9 low-index faces that aren't polar, each in its smallest cell, at chemical potentials midway between those of the film's equilibria with its two neighbouring solids. In rev-vdW-DF2's tests of this slab with Cl, CO and an adatom, a finer k-mesh than the energies' moved an energy of adsorption by up to 0.02 eV (2.5%), a wider cell (where the site was the same) by 0.009 eV (1.1%), and more held layers by 0.01 eV (1.2%), where the percentages are of those energies' mean size.", "method": "Plane-wave PAW DFT in our DFT code. rev-vdW-DF2 made the structures and vibrations, from starts that learned potentials proposed, and r²SCAN+rVV10, optB88-vdW and RPBE are single points on those structures. optB88-vdW is close kin to rev-vdW-DF2, so their agreement shows little, and RPBE has no dispersion, so it binds large fragments too weakly. A star marks what is adsorbed. Each fragment is alone in its cell on a clean face, where a film that grows is crowded and rough. Energies are electronic, with no zero-point energy unless they say so. The slab is Ni36Si72, with its lowest 54 atoms held, in a cell of 1.15 nm² by 30 Å, with a dipole correction. Its k-mesh is 2×2 shifted for structures and 3×3 shifted for energies, which are extrapolated from a Gaussian smearing of 0.2 eV. Each energy had a search for lower electronic states. rev-vdW-DF2's also tested for a magnet, and the other methods have spin only where it found one. Wavenumbers are with the slab held still, so by the reduced mass the stretch of a bond to one of its atoms is too low, by up to about half where that atom is much the lighter. Reactants and products are each at their lowest found, and apart, from runs that aren't among those timed here. For a metal complex that any cycle doses, a whole silane, H2, O2, O3 and N2O, that is only among the forms in which it lands from the gas. Free molecules and solids were relaxed in rev-vdW-DF2 too, in cells and meshes of their own, and each method has one cutoff for them and the slab. Atoms count as bonded within 1.22 times the sum of their covalent radii plus 0.1 Å, and hollows of different stacking aren't told apart.", "search": "The learned potential PET-MAD began 36 scans and 80 guesses with the bonds half made, and refined the lowest. Another learned potential climbed from 32 copies of the lowest tops. DFT tried 2 of the lowest paths, and a lower one may exist. Moves between sites and conformers are taken to be faster than the step. One calculator jumped between all these structures, which is the likely cause of any warning on its trajectory's energy.", "known_errors": ["Against 15 barriers of small molecules on Ru, Rh, Ir and NiAl, derived from measurements (three are those of functionals that match molecular beams, one of them RPBE), the mean absolute error was 0.41 eV (46% of the mean size) in rev-vdW-DF2, 0.50 (55%) in r²SCAN+rVV10, 0.35 (39%) in optB88-vdW and 0.16 (18%) in RPBE. On average rev-vdW-DF2 put the 7 from the gas 0.56 eV (77%) too low, the 5 splittings on the surface 0.29 eV (31%) too low and the 3 recombinations 0.28 eV (22%) too high. In rev-vdW-DF2, 29 differences between them of over 0.2 eV (0.87 on average) were 58% off, and 86% had the right sign. So rev-vdW-DF2 missed our pass mark (0.2 eV and 25%, with differences under 50% off and 85% right in sign). RPBE met it. Trends between faces are barely tested. No measured case had a halogen, a precursor or a large ligand, or was on Mo or a silicide.", "A random 162 steps were searched again on PET-MAD alone, about three times as hard and from another seed. In rev-vdW-DF2 its top was over 0.1 eV lower (about 14% of a typical barrier) in 24, and that much higher in 11. Only 10 of the lower ones were converged saddles that lead to the products, and those were at most 0.5 eV lower.", "As a test of the program alone, VASP made r²SCAN+rVV10 single points on the same structures for 1099 steps of smaller fragments without spin. Its barriers differed from our DFT code's by a mean 0.004 eV (0.6% of their mean size), and by at most 0.03."], "outcome": "On the lowest proposed path DFT couldn't converge this step's saddle, so the barrier is only an estimate, which may be too high or too low. The top is no stationary point: DFT relaxed it with its reacting coordinates held where PET-MAD's path was highest, and with springs on any other bond within the adsorbate that was about to part. Its distances from the slab were held too, as a first relaxation slid away from that point or was otherwise unsound. ", "reaction_energy_eV": {"rev-vdW-DF2": -0.82, "r²SCAN+rVV10": -0.9, "optB88-vdW": -0.82, "RPBE": -0.64, "range": "0.26 eV, 33% of their mean size (0.08 eV without RPBE)", "signs": "agree"}, "in_rev-vdW-DF2": {"apart": {"SiCl3F*": "no bond to the slab", "SiCl3*": "Si to 1 Si", "F*": "F to 1 Si"}, "at_the_top": {"bonds_to_the_slab_Å": "none, and the nearest contact is 2.46 Å", "own_bonds_Å": {"F1–Si2": 1.7, "Si2–Cl3": 2.03, "Si2–Cl4": 2.04, "Si2–Cl5": 2.04}, "bader_charge_e": -0.16, "bader_charges_e": {"F1": -0.88, "Si2": 2.9, "Cl3": -0.72, "Cl4": -0.73, "Cl5": -0.73}, "work_function_eV": {"clean": 4.74, "with_it": 4.76}, "largest_move_of_a_slab_atom_Å": 0.08, "wavenumbers_cm-1": "39i 8 31 41 73 79 144 159 181 243 280 409 567 599 607", "structure_Å": "F1 0.00 0.00 1.94; Si2 1.30 0.34 2.98; Cl3 0.30 0.26 4.75; Cl4 2.06 2.23 2.87; Cl5 2.71 -1.12 3.06"}}, "notes": ["SiCl3F* is taken as it lands from the gas, with no full bond from its Si to the slab. A form with one may be much lower, and may be the one in which it lands on another face.", "In RPBE the reactant lies above the free molecule at this structure, so that method's rates here mean little."], "run_times": ["a search for a fragment's poses with the learned potential PET-MAD (113 atoms): 619 s on 16 vCPUs (Intel Xeon).", "a search for a step's saddles with the learned potential PET-MAD (113 atoms): 6,447 s on 16 vCPUs (AMD EPYC).", "rev-vdW-DF2 search for a saddle and its ends in our DFT code, with the learned potential PET-MAD choosing the steps (113 atoms): 13,579 s on 16 vCPUs (Intel Xeon).", "rev-vdW-DF2 relaxation of a slab in our DFT code (108 atoms): 33 s on 16 vCPUs (AMD EPYC).", "rev-vdW-DF2 single point on a slab in our DFT code, with a search for lower electronic states, 3 runs (108 to 113 atoms): 26 to 662 s each on 16 vCPUs (AMD EPYC, Intel Xeon).", "r²SCAN+rVV10 single point on a slab in our DFT code, with a search for lower electronic states, 2 runs (108 to 113 atoms): 154 to 177 s each on 16 vCPUs (AMD EPYC).", "optB88-vdW single point on a slab in our DFT code, with a search for lower electronic states, 2 runs (108 to 113 atoms): 47 to 89 s each on 16 vCPUs (AMD EPYC, Intel Xeon).", "RPBE single point on a slab in our DFT code, with a search for lower electronic states, 2 runs (108 to 113 atoms): 34 to 57 s each on 16 vCPUs (AMD EPYC, Intel Xeon).", "searches for saddles and their ends with a learned potential, and not DFT (113 atoms): 10 s on one shared H100.", "rev-vdW-DF2 relaxation of a held top in our DFT code, with the learned potential PET-MAD choosing the steps (113 atoms): 59 s on 16 vCPUs (AMD EPYC).", "rev-vdW-DF2 force constants of an adsorbate by finite differences in our DFT code (113 atoms): 554 s on 16 vCPUs (AMD EPYC)."]}